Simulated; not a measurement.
{"formula": "PbTi3O7", "space_group": "P2_1/m", "property": "vacancy", "of": {"defect": "Ti vacancy", "site": ["Ti", "2e", 0.6942, 0.25, 0.5653], "charge": 0}, "method": {"name": "r²SCAN supercell, relaxed in a fixed cell", "program": "dft", "known_error": "In 25 pure metals the vacancy's energy was 0.3 eV from the measured one on average and up to 1.1 eV off, and five vacancies other than O's in compounds with a gap were 0.2 to 1.1 eV too low; no alloy or metallic compound was checked, and of magnetic compounds only two oxides, whose O vacancies were 0.3 and 0.9 eV too high."}, "notes": ["Those differ slightly, which adds to the error of any difference between the runs, and can by itself fail a check.", "It is in a supercell of 88 atoms that repeats every 10.1 Å.", "In the compound the chemical potential of Ti is at most its element's, and wherever it is lower, the vacancy costs less by as much.", "Only the neutral defect was calculated, though in a crystal with a gap a charged one may cost less.", "An element's sites are numbered in the order in which the structure lists them.", "The values leave out spin–orbit coupling.", "The remaining notes are on the crystal's structure and ground state.", "The gap in r²SCAN is typically 20 to 30% too narrow, by our tests."], "values": {"formation_energy_with_its_atom_put_in_its_element_eV": 12.11, "the_same_with_no_atom_moved_eV": 16.9, "element_as": "ω-Ti (space group P6/mmm, lower in r²SCAN than its usual form)", "change_of_net_moment_muB": 2.0}, "structure": {"cell": {"a": 6.608, "b": 3.805, "c": 10.756, "beta": 98.2}, "sites": [["Pb", "2e", 0.0043, 0.25, 0.1503], ["Ti", "2e", 0.2537, 0.25, 0.6553], ["Ti", "2e", 0.5516, 0.25, 0.8986], ["Ti", "2e", 0.6942, 0.25, 0.5653], ["O", "2e", 0.2505, 0.25, 0.8237], ["O", "2e", 0.3556, 0.25, 0.4788], ["O", "2e", 0.4739, 0.25, 0.0732], ["O", "2e", 0.566, 0.25, 0.7143], ["O", "2e", 0.7444, 0.25, 0.383], ["O", "2e", 0.8324, 0.25, 0.9443], ["O", "2e", 0.9552, 0.25, 0.6291]], "relaxed_in": "r²SCAN", "starting_structure": "a calculated one from the Materials Project"}, "ground_state": {"method": "r²SCAN", "program": "dft", "energy_above_hull_meV_per_atom": 0, "magnetic_order": "none"}, "notes_on_the_results": {"notes": ["Of the sites that DFT relaxed, the cheapest is Ti3. In the unrelaxed cell, electrons or holes crowd the bands, for which our own rough estimate has taken 0.16 eV off. Without such corrections, relaxing gains 4.95 eV.", "Relaxing moves the nearest atoms: 5 O by between 0.68 Å inwards and 0.24 Å outwards. The distances that shorten by 0.4 Å or more, to under 3.6 Å, are 1 O–O from 2.85 to 1.20 Å and 1 O–O from 4.06 to 3.59 Å.", "The crystal's gap in r²SCAN is 2.36 eV, and the vacancy leaves 2.0 empty states in it, about 1.2 eV above the valence band.", "A learned potential (PET-OMat) gave DFT its first guesses. It also pushed the atoms around this vacancy to look for other minima, and the lowest that it reached in that way led DFT to the form that counts. Such a search can miss a still lower one. 12 further starting structures for DFT, on two of the sites, had a new bond or two between the vacancy's anions. Those gave no clearly lower form. Also relaxed: Ti1 from a pushed guess, 0.58 eV higher (its largest move is O's 0.94 Å and its shortest new contact is O–Pb at 2.25 Å); Ti3 from a starting structure with bonded anions, 0.80 eV higher (its largest move is O's 1.29 Å and its shortest new contact is O–O at 1.21 Å); Ti1 from a starting structure with bonded anions, 1.03 eV higher (its largest move is O's 1.73 Å and its shortest new contact is O–O at 1.30 Å); Ti1 from a starting structure with bonded anions, 1.11 eV higher; Ti1 from the undistorted crystal, 1.13 eV higher; Ti1 from its first guess, 1.18 eV higher; Ti3 from a starting structure with bonded anions, 1.39 eV higher; Ti2 from a pushed guess, 1.47 eV higher; Ti3 from the undistorted crystal, 1.68 eV higher; Ti1 from a starting structure with bonded anions, 1.74 eV higher; Ti2 from its first guess, 1.92 eV higher; Ti3 from a starting structure with bonded anions, 2.43 eV higher; and 5 more."]}, "run_times": {"this_property": ["The learned potential PET-OMat, relaxations of a supercell with a vacancy (87 atoms, 3 defect positions): 5.3 min on 16 vCPUs (AMD EPYC).", "r²SCAN relaxation in a fixed cell, 25 runs (9 k-points): from 61 s (88 atoms, 8 steps) to 4.5 min (87 atoms, spin-polarised, 15 steps) on 16 vCPUs (AMD EPYC), summing to 53 min.", "r²SCAN single point, 46 runs (87 atoms): from 33 s (9 k-points) to 1.9 min (9 k-points, spin-polarised) on 16 vCPUs (AMD EPYC), summing to 50 min.", "r²SCAN single point, 2 runs (22 atoms): 19 s (72 k-points) and 20 s (36 k-points) on 4 vCPUs (AMD EPYC).", "r²SCAN single point, 4 runs (87 atoms, 9 k-points, spin-polarised): 2.2 to 2.5 min each on 16 vCPUs (AMD EPYC), summing to 9.4 min.", "Together these used 31 vCPU-hours.", "Its runs, timed or not, include those on the perfect crystal, but not any shared ones behind its element's energy."]}}